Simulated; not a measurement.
{"formula": "TaVO4", "space_group": "C2/m", "property": "band gap", "method": {"name": "HSE06, without phonons or spin–orbit coupling, but for the values that name the coupling", "program": "dft", "known_error": "In our tests on seven magnetic oxides of Ti or V, HSE06's gap was 0.9 to 2.2 eV wider than the measured one."}, "notes": ["Whether the gap is direct is judged in the zone of the magnetic cell, which is twice as large as the crystal's primitive cell and folds its bands.", "Excitations within a partly filled d shell can absorb light far below this gap.", "That is with the moments along c, and is only an estimate, since a magnet's band edges may be other states in the two methods.", "The remaining notes are on the crystal's structure and ground state.", "r²SCAN+U can choose the wrong magnetic order, or give one to a crystal that really has none."], "caution": "The crystal's structure or ground state is in some doubt; see the notes after the results.", "values": {"band_gap_eV": 3.13, "gap_type": "indirect, but nearly direct", "least_direct_gap_eV": 3.16, "band_gap_with_spin_orbit_eV": 3.13, "sizes_of_the_largest_moments_within_atomic_spheres_μB": {"V": 1.48}}, "structure": {"cell": {"a": 12.602, "b": 3.835, "c": 6.67, "beta": 107.69}, "sites": [["Ta", "4i", 0.1034, 0, 0.224], ["V", "4i", 0.1994, 0, 0.8089], ["O", "4i", 0.0541, 0, 0.8663], ["O", "4i", 0.1397, 0, 0.5094], ["O", "4i", 0.255, 0, 0.1427], ["O", "4i", 0.3657, 0, 0.7973]], "relaxed_in": "r²SCAN+U (U = 1 eV on V)", "starting_structure": "a calculated one from the Alexandria database"}, "ground_state": {"method": "r²SCAN+U", "program": "dft", "energy_above_hull_meV_per_atom": 19, "band_gap_eV": 1.62, "band_gap_with_spin_orbit_eV": 1.62, "magnetic_order": "antiferromagnetic", "kind_of_order_is_decided_in_this_method": false}, "notes_on_the_results": {"notes": ["Spin–orbit coupling doesn't change the gap in r²SCAN+U on this structure, and so is taken not to change HSE06's.", "The remaining notes are on the crystal's structure and ground state.", "The crystal lies 19 meV per atom above another structure of this formula, one from the Materials Project in space group I4_1md."]}, "run_times": {"this_property": ["HSE06 single point with band energies (24 atoms, 24 k-points, bands at 6 k-points, spin-polarised): 70 s on 16 vCPUs (AMD EPYC)."]}}